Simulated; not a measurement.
{"subject": "A step of wet etching: the B–O bond of B(OH)F–OSi(OH)₃, attacked in water by water, with 3 further water molecules", "context": "The cluster is a free molecule that stands for one site of borosilicate glass, with no lattice to hold it. The etchant is met in rinses and every aqueous bath. Clusters and etchants are crossed systematically, so this needn't be a workable etch, and one step's rate isn't a film's etch rate.", "cluster_smiles": "O[Si](O)(O)[O:2][B:1](O)F", "etchant_smiles": "[OH2:3]", "numbered_atoms": "1 is the centre, 2 leaves it, and 3 or an atom like it attacks. Protons on N, O, S and halogens are free to move, so the names are of the starting forms.", "total_charge": 0, "method": {"search": "A learned potential (OrbMol-v2), with a correction for the solvent that we fitted to DFT, searched at random for the complexes, intermediates and saddles, with protons passing directly or by way of the other molecules. It kept only paths on which the named etchant breaks the named bond, though a water may bind the centre too, and which leave the cluster's other bonds whole. So an attack by another of the molecules, on another bond or on a capping group may be faster. Most of that search ran on a quicker network that we taught to copy the potential, which then refined the lowest. All structures are closed shells, so no path by way of radicals, or of the solid's own electrons and holes, was searched.", "structures_and_vibrations": "B3LYP-D4 in PySCF, in a C-PCM continuum of water with SMD's radii (but at least 2 Å for metals), then converged the lowest candidates, followed each saddle downhill to both its ends by relaxations in short steps, and gave the vibrations, by differences of its forces. Its basis is def2-SVP on H to F, and def2-TZVP on heavier atoms without the main groups' f functions, with diffuse functions on N, chalcogens and halogens. Every structure, vibration and energy here is from DFT or beyond. ", "energies": "Final energies are single points by PySCF, in the def2-TZVPD basis with density fitting, in SMD's continuum of water at 25 °C, with SMD18's radii for Br and I and at least 2 Å for each metal. Elements past Kr have def2's scalar-relativistic core potentials, and there is no other relativity, no spin–orbit coupling and no counterpoise correction. The second continuum is C-PCM, with 1.2 times the van der Waals radii (1.32 Å for H, and at least 2.4 Å for metals) and no surface tensions. The values in a vacuum are on the same structures. There most ions with two or more negative charges don't bind their last electrons, which only the basis holds in. CCSD(T) is a composite estimate of its basis limit in a vacuum, with ωB97M-V's solvation energy added: Hartree–Fock in quadruple zeta, MP2's correlation extrapolated from triple and quadruple zeta (both by PySCF), and Psi4's DLPNO-CCSD(T) less its local MP2 in triple zeta, with its normal cut-offs, but for a tight one on pairs and looser ones on triples. The bases are jun-cc-pV(n+d)Z for H, B to F and Al to Cl, cc-pwCVnZ for the d block, and aug-cc-pwCVnZ less its highest diffuse shell for the heavier p block, with core potentials from Cu on. The d block's outer cores and the heavier p block's d shells are correlated, and other cores are frozen. On 14 small reactions of ours, the local approximation was 0.014 eV (0.6% of their mean size) from canonical CCSD(T) on average, and at most 0.04 eV (3%), and bound every complex a little too weakly.", "charges_and_bond_orders": "Charges, Wiberg's bond orders (both in intrinsic atomic orbitals) and frontier levels are ωB97M-V's in SMD. Atoms are numbered by their lines in that point's own structure, and angles are in degrees.", "free_energies": "A free energy adds to each method's energy the zero-point and thermal terms of a rigid rotor and harmonic oscillator, with Grimme's free-rotor entropy for soft modes, at 1 mol/L. Each state is the lowest arrangement that was found for it, with no symmetry number or entropy of conformers, so values are for one bond. Changes of conformer and of hydrogen bonds, the moves of protons away from an intermediate's centre or within the reactants' and products' complexes, and a metal's uptake of water are all taken to be fast.", "barriers_and_rates": "The barrier is the largest rise in free energy along the path, from the separate reactants, their complex, or any intermediate that is reached before that rise's top. B3LYP-D4, with estimated thermal terms, judges which minima off the path are so reached. But where such a minimum seemed deep enough to raise the barrier, and its way in lay within about 30 kJ/mol of that top, ωB97M-V at 25 °C settles it for all methods. Every method's barrier is along the path that is lowest by ωB97M-V, which needn't be its own lowest. Rates are Eyring's, with no tunnelling or recrossing. The continuum is that of pure water at 25 °C at every temperature, which is a rough stand-in for a hot or concentrated bath, and its own entropy is counted in the energy. Bringing molecules together costs a gas's entropy here, so a barrier from the separate reactants probably grows too fast with temperature, by roughly 15 kJ/mol in 100 K, and these rates give no reliable activation energy."}, "known_errors": "These calculations missed their check against measurements, in every method. On 31 measured rates of molecules in water, ωB97M-V's barriers are 13 kJ/mol (17%) off on average, which is over a hundredfold in rate. It orders 49 of 53 clearly different pairs of molecules' rates rightly, but its differences are about as far off as the measured ones are large. Against 19 etch rates of Si, Ge and their compounds, each taken as one site's barrier, it's 27 kJ/mol (30%) off, and orders only 16 of 21 clear pairs rightly, so it doesn't predict selectivities. Its 22 activation energies are 30 kJ/mol (51%) too low on average. No molecule tested an oxidation, fluoride's attack on Si, or any bond of Si or Ge but Si–O, and nothing tested HfO₂, ZrO₂, a low-k film or any III–V compound but AlN. For four reactions of fluoroborates, ωB97M-V's barriers are 16 kJ/mol (17%) off on average. In our own tests, three new searches in place of the one, with an earlier and less thorough way of following them up, moved 102 barriers by 4 kJ/mol (6%) on average, 13 of them by over 10, and by at most 26. Converging and vibrating the structures again in a triple-zeta basis on every atom moved 21 smaller cases' barriers by 1.2 kJ/mol (1.4%) on average, and by at most 4. The forces leave out the grid's response. Adding it, on a finer grid, moved 34 structures' free energies by 0.3 kJ/mol on average (0.4% of a typical barrier), and by at most 3.", "separate_reactants": {"about": "The zero of every level is the cluster alone at 1 mol/L, and the etchant together with its waters at 13.8 mol/L, which is pure water's 55.3 shared among such clusters, each in the continuum.", "cluster": {"centre": "B2", "centre's_charge": 1.08, "centre's_neighbours": [{"atoms": "B2–O4", "group": "O(Si), which leaves", "length_ang": 1.362, "bond_order": 0.97, "charge": -0.88, "hydrogen_bonds_accepted": 0}, {"atoms": "B2–O1", "group": "OH", "length_ang": 1.352, "bond_order": 1.04, "charge": -0.75, "hydrogen_bonds_accepted": 0, "angle_from_the_leaving_atom": 126}, {"atoms": "B2–F3", "group": "F", "length_ang": 1.349, "bond_order": 0.84, "charge": -0.45, "hydrogen_bonds_accepted": 0, "angle_from_the_leaving_atom": 117}], "highest_filled_eV": -11.726, "lowest_empty_eV": 0.464}, "etchant_with_its_waters": {"molecules": "4 H₂O", "highest_filled_eV": -11.552}}, "mechanism": "associative: the centre takes a new group, and the bond breaks afterwards", "lowest_path_found": [{"point": "the reactants' complex", "molecules": "BSiH₄O₅F + 4 H₂O", "free_energy_at_25_C_kJ_per_mol": {"ωB97M-V": 7.7, "PBE0-D3(BJ)": 2.7, "r²SCAN-D4": 2.4, "LC-ωPBE-D3(BJ)": 9.0, "CCSD(T)": 9.2, "ωB97M-V in C-PCM": 9.6}, "energy_without_thermal_terms_by_ωB97M-V_kJ_per_mol": -45.0, "centre": "B6", "centre's_charge": 1.06, "centre's_neighbours": [{"atoms": "B6–O5", "group": "O(Si), which leaves", "length_ang": 1.355, "bond_order": 0.99, "charge": -0.88, "hydrogen_bonds_accepted": 0}, {"atoms": "B6–O7", "group": "OH", "length_ang": 1.348, "bond_order": 1.07, "charge": -0.76, "hydrogen_bonds_accepted": 0, "angle_from_the_leaving_atom": 128}, {"atoms": "B6–F8", "group": "F", "length_ang": 1.359, "bond_order": 0.82, "charge": -0.46, "hydrogen_bonds_accepted": 0, "angle_from_the_leaving_atom": 116}]}, {"point": "saddle 1", "what": "Between the two ends of its descents, B6–O9 forms.", "unstable_mode_per_cm": "131i", "that_mode_mostly_changes": ["B6–O9"], "free_energy_at_25_C_kJ_per_mol": {"ωB97M-V": 19.2, "PBE0-D3(BJ)": 21.9, "r²SCAN-D4": 16.2, "LC-ωPBE-D3(BJ)": 25.5, "CCSD(T)": 24.6, "ωB97M-V in C-PCM": 21.5}, "energy_without_thermal_terms_by_ωB97M-V_kJ_per_mol": -39.1, "centre": "B6", "centre's_charge": 1.0, "centre's_neighbours": [{"atoms": "B6–O5", "group": "O(Si), which leaves", "length_ang": 1.378, "bond_order": 0.92, "charge": -0.88, "hydrogen_bonds_accepted": 0}, {"atoms": "B6–O7", "group": "OH", "length_ang": 1.366, "bond_order": 1.0, "charge": -0.78, "hydrogen_bonds_accepted": 0, "angle_from_the_leaving_atom": 125}, {"atoms": "B6–F8", "group": "F", "length_ang": 1.37, "bond_order": 0.79, "charge": -0.47, "hydrogen_bonds_accepted": 0, "angle_from_the_leaving_atom": 115}, {"atoms": "B6–O9", "group": "OH₂", "length_ang": 2.162, "bond_order": 0.21, "charge": -0.73, "hydrogen_bonds_accepted": 0, "angle_from_the_leaving_atom": 99}]}, {"point": "intermediate 1", "what": "an adduct", "molecules": "BSiH₆O₆F + 3 H₂O", "free_energy_at_25_C_kJ_per_mol": {"ωB97M-V": 2.6, "PBE0-D3(BJ)": -1.0, "r²SCAN-D4": -4.6, "LC-ωPBE-D3(BJ)": -0.3, "CCSD(T)": 8.7, "ωB97M-V in C-PCM": 6.4}, "energy_without_thermal_terms_by_ωB97M-V_kJ_per_mol": -60.7, "centre": "B6", "centre's_charge": 0.97, "centre's_neighbours": [{"atoms": "B6–O5", "group": "O(Si), which leaves", "length_ang": 1.431, "bond_order": 0.82, "charge": -0.9, "hydrogen_bonds_accepted": 0}, {"atoms": "B6–O7", "group": "OH", "length_ang": 1.441, "bond_order": 0.82, "charge": -0.77, "hydrogen_bonds_accepted": 1, "angle_from_the_leaving_atom": 111}, {"atoms": "B6–F8", "group": "F", "length_ang": 1.42, "bond_order": 0.72, "charge": -0.52, "hydrogen_bonds_accepted": 0, "angle_from_the_leaving_atom": 110}, {"atoms": "B6–O12", "group": "OH₂", "length_ang": 1.552, "bond_order": 0.6, "charge": -0.63, "hydrogen_bonds_accepted": 0, "angle_from_the_leaving_atom": 111}]}, {"point": "saddle 2", "what": "Between the two ends of its descents, H19 moves from O7 to O12.", "unstable_mode_per_cm": "584i", "that_mode_mostly_changes": ["O12–H19", "O7–H19"], "free_energy_at_25_C_kJ_per_mol": {"ωB97M-V": 7.0, "PBE0-D3(BJ)": -1.0, "r²SCAN-D4": -5.8, "LC-ωPBE-D3(BJ)": 0.9, "CCSD(T)": 16.8, "ωB97M-V in C-PCM": 13.3}, "energy_without_thermal_terms_by_ωB97M-V_kJ_per_mol": -49.3, "note": "By ωB97M-V, with the thermal terms, it lies under a neighbouring minimum, and so is no barrier from that side.", "centre": "B6", "centre's_charge": 0.97, "centre's_neighbours": [{"atoms": "B6–O5", "group": "O(Si), which leaves", "length_ang": 1.44, "bond_order": 0.8, "charge": -0.91, "hydrogen_bonds_accepted": 0}, {"atoms": "B6–O7", "group": "OH₂", "length_ang": 1.522, "bond_order": 0.65, "charge": -0.68, "hydrogen_bonds_accepted": 0, "angle_from_the_leaving_atom": 112}, {"atoms": "B6–F8", "group": "F", "length_ang": 1.428, "bond_order": 0.71, "charge": -0.52, "hydrogen_bonds_accepted": 0, "angle_from_the_leaving_atom": 109}, {"atoms": "B6–O9", "group": "OH", "length_ang": 1.449, "bond_order": 0.8, "charge": -0.77, "hydrogen_bonds_accepted": 1, "angle_from_the_leaving_atom": 111}], "other_changing_bonds": [{"atoms": "O7–H19", "length_ang": 1.203, "bond_order": 0.42}, {"atoms": "O12–H19", "length_ang": 1.215, "bond_order": 0.41}]}, {"point": "intermediate 2", "what": "an adduct", "molecules": "BSiH₅O₆F⁻ + H₃O⁺ + 2 H₂O", "free_energy_at_25_C_kJ_per_mol": {"ωB97M-V": 12.6, "PBE0-D3(BJ)": 4.9, "r²SCAN-D4": 0.5, "LC-ωPBE-D3(BJ)": 6.8, "CCSD(T)": 22.8, "ωB97M-V in C-PCM": 22.0}, "energy_without_thermal_terms_by_ωB97M-V_kJ_per_mol": -50.3, "centre": "B6", "centre's_charge": 0.96, "centre's_neighbours": [{"atoms": "B6–O5", "group": "O(Si), which leaves", "length_ang": 1.452, "bond_order": 0.78, "charge": -0.91, "hydrogen_bonds_accepted": 0}, {"atoms": "B6–O7", "group": "OH", "length_ang": 1.488, "bond_order": 0.72, "charge": -0.74, "hydrogen_bonds_accepted": 1, "angle_from_the_leaving_atom": 113}, {"atoms": "B6–F8", "group": "F", "length_ang": 1.439, "bond_order": 0.7, "charge": -0.53, "hydrogen_bonds_accepted": 0, "angle_from_the_leaving_atom": 108}, {"atoms": "B6–O9", "group": "OH", "length_ang": 1.461, "bond_order": 0.78, "charge": -0.77, "hydrogen_bonds_accepted": 1, "angle_from_the_leaving_atom": 110}]}, {"point": "saddle 3", "what": "Between the two ends of its descents, H19 moves from O10 to O5.", "unstable_mode_per_cm": "496i", "that_mode_mostly_changes": ["O10–H19", "O5–H19"], "free_energy_at_25_C_kJ_per_mol": {"ωB97M-V": 19.7, "PBE0-D3(BJ)": 14.0, "r²SCAN-D4": 8.5, "LC-ωPBE-D3(BJ)": 14.0, "CCSD(T)": 31.0, "ωB97M-V in C-PCM": 24.8}, "energy_without_thermal_terms_by_ωB97M-V_kJ_per_mol": -30.4, "note": "By ωB97M-V, with the thermal terms, it lies under a neighbouring minimum, and so is no barrier from that side.", "centre": "B6", "centre's_charge": 0.96, "centre's_neighbours": [{"atoms": "B6–O5", "group": "OH(Si), which leaves", "length_ang": 1.568, "bond_order": 0.58, "charge": -0.83, "hydrogen_bonds_accepted": 0}, {"atoms": "B6–O7", "group": "OH", "length_ang": 1.444, "bond_order": 0.82, "charge": -0.77, "hydrogen_bonds_accepted": 1, "angle_from_the_leaving_atom": 109}, {"atoms": "B6–F8", "group": "F", "length_ang": 1.419, "bond_order": 0.72, "charge": -0.52, "hydrogen_bonds_accepted": 0, "angle_from_the_leaving_atom": 104}, {"atoms": "B6–O11", "group": "OH", "length_ang": 1.434, "bond_order": 0.84, "charge": -0.79, "hydrogen_bonds_accepted": 0, "angle_from_the_leaving_atom": 108}], "other_changing_bonds": [{"atoms": "O5–H19", "length_ang": 1.174, "bond_order": 0.43}, {"atoms": "O10–H19", "length_ang": 1.241, "bond_order": 0.39}]}, {"point": "intermediate 3", "what": "an adduct", "molecules": "BSiH₆O₆F + 3 H₂O", "free_energy_at_25_C_kJ_per_mol": {"ωB97M-V": 23.2, "PBE0-D3(BJ)": 17.1, "r²SCAN-D4": 12.4, "LC-ωPBE-D3(BJ)": 18.4, "CCSD(T)": 32.0, "ωB97M-V in C-PCM": 24.3}, "energy_without_thermal_terms_by_ωB97M-V_kJ_per_mol": -30.5, "centre": "B6", "centre's_charge": 0.97, "centre's_neighbours": [{"atoms": "B6–O5", "group": "OH(Si), which leaves", "length_ang": 1.57, "bond_order": 0.58, "charge": -0.79, "hydrogen_bonds_accepted": 0}, {"atoms": "B6–O7", "group": "OH", "length_ang": 1.439, "bond_order": 0.83, "charge": -0.78, "hydrogen_bonds_accepted": 1, "angle_from_the_leaving_atom": 110}, {"atoms": "B6–F8", "group": "F", "length_ang": 1.416, "bond_order": 0.73, "charge": -0.51, "hydrogen_bonds_accepted": 0, "angle_from_the_leaving_atom": 104}, {"atoms": "B6–O11", "group": "OH", "length_ang": 1.439, "bond_order": 0.82, "charge": -0.77, "hydrogen_bonds_accepted": 1, "angle_from_the_leaving_atom": 106}]}, {"point": "saddle 4", "what": "Between the two ends of its descents, B6–O5 breaks.", "unstable_mode_per_cm": "203i", "that_mode_mostly_changes": ["O5–B6"], "free_energy_at_25_C_kJ_per_mol": {"ωB97M-V": 29.0, "PBE0-D3(BJ)": 30.4, "r²SCAN-D4": 24.1, "LC-ωPBE-D3(BJ)": 33.1, "CCSD(T)": 37.1, "ωB97M-V in C-PCM": 30.1}, "energy_without_thermal_terms_by_ωB97M-V_kJ_per_mol": -29.9, "centre": "B6", "centre's_charge": 0.99, "centre's_neighbours": [{"atoms": "B6–O5", "group": "OH(Si), which leaves", "length_ang": 1.912, "bond_order": 0.32, "charge": -0.83, "hydrogen_bonds_accepted": 0}, {"atoms": "B6–O7", "group": "OH", "length_ang": 1.387, "bond_order": 0.94, "charge": -0.77, "hydrogen_bonds_accepted": 1, "angle_from_the_leaving_atom": 102}, {"atoms": "B6–F8", "group": "F", "length_ang": 1.379, "bond_order": 0.79, "charge": -0.48, "hydrogen_bonds_accepted": 0, "angle_from_the_leaving_atom": 98}, {"atoms": "B6–O9", "group": "OH", "length_ang": 1.399, "bond_order": 0.91, "charge": -0.74, "hydrogen_bonds_accepted": 1, "angle_from_the_leaving_atom": 102}]}, {"point": "the products' complex", "molecules": "SiH₄O₄ + BH₂O₂F + 3 H₂O", "free_energy_at_25_C_kJ_per_mol": {"ωB97M-V": 8.8, "PBE0-D3(BJ)": 4.0, "r²SCAN-D4": 1.9, "LC-ωPBE-D3(BJ)": 11.4, "CCSD(T)": 12.1, "ωB97M-V in C-PCM": 16.0}, "energy_without_thermal_terms_by_ωB97M-V_kJ_per_mol": -49.9, "centre": "B6", "centre's_charge": 1.06, "centre's_neighbours": [{"atoms": "B6–O5", "group": "OH(Si), which leaves", "length_ang": 4.033, "bond_order": 0, "charge": -0.94, "hydrogen_bonds_accepted": 0}, {"atoms": "B6–O7", "group": "OH", "length_ang": 1.352, "bond_order": 1.05, "charge": -0.76, "hydrogen_bonds_accepted": 0}, {"atoms": "B6–F8", "group": "F", "length_ang": 1.36, "bond_order": 0.82, "charge": -0.46, "hydrogen_bonds_accepted": 0}, {"atoms": "B6–O10", "group": "OH", "length_ang": 1.356, "bond_order": 1.03, "charge": -0.76, "hydrogen_bonds_accepted": 1}]}], "barrier": {"at_25_C_kJ_per_mol": {"ωB97M-V": 29.0, "PBE0-D3(BJ)": 31.4, "r²SCAN-D4": 28.7, "LC-ωPBE-D3(BJ)": 33.4, "CCSD(T)": 37.1, "ωB97M-V in C-PCM": 30.1}, "range_over_the_methods_kJ_per_mol": 8.4, "that_range_as_percent_of_ωB97M-V's_barrier": 29, "by_ωB97M-V_it_runs": "from the separate reactants to saddle 4", "its_parts_by_ωB97M-V_kJ_per_mol": {"energy_in_a_vacuum": -22.9, "the_continuum": -7.0, "zero_point_energy": 9.7, "thermal_enthalpy": -3.7, "minus_T_times_entropy": 53.0}, "the_same_rise_by_the_structures'_B3LYP-D4_kJ_per_mol": 24.6}, "rates": [{"celsius": 25, "barrier_by_ωB97M-V_kJ_per_mol": 29.0, "log10_of_the_rate_per_second_in_pure_water": {"ωB97M-V": 7.7, "PBE0-D3(BJ)": 7.3, "r²SCAN-D4": 7.8, "LC-ωPBE-D3(BJ)": 6.9, "CCSD(T)": 6.3, "ωB97M-V in C-PCM": 7.5}}, {"celsius": 80, "barrier_by_ωB97M-V_kJ_per_mol": 39.0, "log10_of_the_rate_per_second_in_pure_water": {"ωB97M-V": 7.1, "PBE0-D3(BJ)": 6.9, "r²SCAN-D4": 7.8, "LC-ωPBE-D3(BJ)": 6.5, "CCSD(T)": 5.9, "ωB97M-V in C-PCM": 6.9}}, {"celsius": 160, "barrier_by_ωB97M-V_kJ_per_mol": 53.6, "log10_of_the_rate_per_second_in_pure_water": {"ωB97M-V": 6.5, "PBE0-D3(BJ)": 6.3, "r²SCAN-D4": 7.1, "LC-ωPBE-D3(BJ)": 6.0, "CCSD(T)": 5.5, "ωB97M-V in C-PCM": 6.4}}], "net_reaction": {"about": "That bond's reaction with the neutral reagent, between separate molecules in the continuum with no explicit water, each at 1 mol/L but for water, which is pure. Against eight measured equilibria, ωB97M-V's net reactions are 28 kJ/mol (109%) too favourable for the four in which HF replaces a borate's OH, and 6 (47%) off on average for the rest.", "smiles": "O + OB(F)O[Si](O)(O)O >> OB(O)F + O[Si](O)(O)O", "free_energy_at_25_C_kJ_per_mol": {"ωB97M-V": -10.8, "PBE0-D3(BJ)": -11.1, "r²SCAN-D4": -11.1, "LC-ωPBE-D3(BJ)": -11.0, "CCSD(T)": -9.3, "ωB97M-V in C-PCM": -7.7}, "energy_without_thermal_terms_by_ωB97M-V_kJ_per_mol": 4.3}, "other_saddles_or_held_points": {"about": "These are the structures' own B3LYP-D4 energies, with no thermal terms, above the reactants' complex. None is on the paths above.", "list": [{"between": ["the products' complex", "intermediate 2"], "is_a_saddle": true, "energy_kJ_per_mol": 41.1, "changing_bonds_ang": ["O–B 1.95", "O–H 1.03", "O–H 1.55"]}]}, "starts_in_the_search": 10368, "series": ["B–OSi(OH)₃, with OH or F on the centre, in which what changes is the number of F groups on the centre", "B(OH)F–OSi(OH)₃ with each etchant"], "structures_ang": {"the separate cluster": ["O 2.214 0.221 0.915", "B 1.408 1.236 0.529", "F 1.891 2.487 0.670", "O 0.155 1.106 0.010", "Si -0.837 -0.156 -0.343", "O -2.262 -0.012 0.423", "O 0.053 -1.451 0.114", "O -1.266 -0.151 -1.909", "H 1.799 -0.653 0.785", "H -2.289 -0.008 1.391", "H -0.277 -2.356 0.008", "H -0.589 -0.264 -2.593"], "the reactants' complex": ["O 0.369 -0.208 1.019", "Si 0.204 1.134 0.085", "O 1.597 1.599 -0.609", "O -0.290 2.374 0.994", "O -0.920 0.820 -1.077", "B -1.450 -0.098 -1.920", "O -1.019 -1.353 -2.156", "F -2.548 0.291 -2.619", "O -1.762 -0.716 2.743", "O 1.189 -2.055 -0.791", "O 3.030 -0.356 -1.888", "O -2.378 1.952 2.600", "H 0.677 -1.017 0.541", "H 2.137 0.933 -1.100", "H -1.098 2.266 1.571", "H -0.209 -1.644 -1.662", "H -0.961 -0.636 2.176", "H 1.963 -1.619 -1.221", "H -1.432 -0.998 3.609", "H -3.239 2.059 2.168", "H 3.038 -0.301 -2.857", "H 3.964 -0.407 -1.628", "H 1.406 -2.996 -0.702", "H -2.268 0.975 2.725"], "saddle 1": ["O 1.749 -1.015 -1.649", "Si 0.640 0.171 -1.634", "O -0.850 -0.480 -1.407", "O 0.803 0.884 -3.095", "O 0.896 1.276 -0.467", "B 1.122 1.506 0.873", "O 1.912 0.739 1.682", "F 0.985 2.812 1.265", "O -0.803 0.908 1.656", "O -0.795 -1.868 1.057", "O 1.915 -1.901 0.904", "O -2.623 1.357 -0.460", "H 1.923 -1.460 -0.783", "H -1.565 0.148 -1.134", "H 0.176 1.575 -3.356", "H 2.009 -0.203 1.411", "H -0.831 -0.072 1.635", "H -1.492 1.172 1.010", "H -0.965 -1.601 0.127", "H -1.449 -2.552 1.267", "H 2.453 -2.613 1.283", "H 0.970 -2.117 1.090", "H -2.622 2.211 -0.920", "H -3.559 1.123 -0.355"], "intermediate 1": ["O -0.161 2.156 1.148", "Si 0.502 1.806 -0.296", "O 0.585 3.259 -1.053", "O 2.023 1.171 -0.138", "O -0.328 0.741 -1.159", "B -0.925 -0.557 -1.237", "O -2.190 -0.596 -0.549", "F -1.035 -0.954 -2.596", "O 0.098 -1.602 1.976", "O 2.486 -1.272 -1.281", "O -1.883 0.258 1.981", "O 0.002 -1.635 -0.616", "H -0.803 1.509 1.538", "H 1.082 3.314 -1.883", "H 2.693 1.669 0.355", "H -2.634 -1.451 -0.646", "H -2.179 -0.059 1.086", "H -0.641 -0.986 2.198", "H 2.640 -1.193 -2.235", "H 2.502 -0.348 -0.934", "H -0.145 -2.453 2.374", "H -2.680 0.439 2.501", "H 0.964 -1.571 -0.937", "H 0.027 -1.647 0.403"], "saddle 2": ["O -3.087 1.137 1.202", "Si -1.599 0.582 0.790", "O -0.565 1.292 1.866", "O -1.509 -1.017 1.080", "O -1.278 0.979 -0.733", "B -0.293 0.877 -1.779", "O 1.123 1.034 -1.242", "F -0.479 1.954 -2.698", "O -0.382 -0.406 -2.447", "O 0.032 -2.370 -0.690", "O 1.692 -0.128 2.550", "O 2.073 -0.796 0.020", "H -3.833 0.919 0.624", "H -0.485 2.257 1.867", "H -0.975 -1.591 0.475", "H 1.264 1.873 -0.776", "H -0.152 -1.777 -1.470", "H 0.208 -0.451 -3.213", "H 1.602 0.136 -0.601", "H -0.077 -3.286 -0.986", "H 2.384 0.449 2.908", "H 0.908 0.454 2.414", "H 1.984 -0.576 0.998", "H 1.443 -1.544 -0.157"], "intermediate 2": ["O -3.094 1.373 0.860", "Si -1.606 0.738 0.584", "O -0.600 1.557 1.610", "O -1.579 -0.813 1.088", "O -1.211 0.917 -0.959", "B -0.124 0.721 -1.902", "O 1.217 0.947 -1.300", "F -0.289 1.678 -2.963", "O -0.178 -0.639 -2.432", "O 0.100 -2.345 -0.416", "O 1.590 0.243 2.577", "O 2.071 -0.793 0.276", "H -3.825 1.091 0.290", "H -0.469 2.507 1.472", "H -1.009 -1.456 0.602", "H 1.313 1.845 -0.948", "H 0.071 -3.294 -0.610", "H 0.499 -0.779 -3.110", "H 1.747 -0.027 -0.383", "H -0.030 -1.850 -1.276", "H 0.776 0.752 2.345", "H 1.315 -0.393 3.256", "H 1.908 -0.442 1.226", "H 1.409 -1.537 0.112"], "saddle 3": ["O -0.118 -2.952 -1.248", "Si -0.412 -1.347 -1.188", "O -0.428 -0.769 -2.713", "O -1.851 -1.005 -0.521", "O 0.800 -0.582 -0.342", "B 1.237 -0.987 1.109", "O 0.858 0.061 2.028", "F 2.646 -1.127 1.018", "O -1.613 0.912 1.350", "O 1.426 1.682 -0.902", "O 0.615 -2.240 1.420", "O -0.799 2.919 -0.322", "H 0.115 -3.317 -0.374", "H 0.299 -0.998 -3.312", "H -1.878 -0.305 0.184", "H 1.432 0.837 1.948", "H -2.230 1.005 2.092", "H -1.200 2.257 0.294", "H 1.127 0.504 -0.646", "H 1.649 1.771 -1.843", "H -0.740 0.631 1.736", "H -0.110 -2.141 2.052", "H 0.582 2.221 -0.745", "H -1.408 2.970 -1.076"], "intermediate 3": ["O -0.499 -2.723 -0.823", "Si -0.374 -1.197 -1.368", "O 0.077 -1.117 -2.931", "O -1.744 -0.338 -1.311", "O 0.789 -0.473 -0.390", "B 1.250 -0.933 1.038", "O 1.363 -2.368 1.077", "F 2.507 -0.303 1.208", "O -1.983 0.796 1.107", "O 1.252 1.889 -0.821", "O 0.247 -0.443 1.944", "O -0.959 3.078 0.003", "H 0.116 -2.908 -0.069", "H 0.794 -1.689 -3.243", "H -1.984 0.066 -0.435", "H 2.205 -2.672 0.707", "H -2.743 0.698 1.699", "H -0.813 3.767 0.669", "H 1.017 0.592 -0.597", "H 1.364 2.060 -1.770", "H -1.214 0.341 1.545", "H 0.303 -0.863 2.815", "H 0.435 2.402 -0.534", "H -1.405 2.338 0.483"], "saddle 4": ["O 0.979 1.897 -2.263", "Si 0.183 0.488 -2.050", "O 1.125 -0.815 -1.808", "O -0.650 0.278 -3.434", "O -0.812 0.700 -0.734", "B -0.271 1.765 0.759", "O 1.108 1.788 0.625", "F -0.890 2.943 0.399", "O -0.838 1.066 1.831", "O -0.215 -1.583 2.059", "O 2.035 -0.840 0.732", "O -2.077 -1.460 0.040", "H 1.357 2.259 -1.440", "H 1.526 -0.920 -0.905", "H -0.973 -0.606 -3.662", "H 1.541 0.932 0.837", "H -0.441 -0.627 2.157", "H -1.794 1.199 1.910", "H -1.474 -1.747 0.765", "H -0.285 -1.974 2.943", "H 2.890 -1.199 1.011", "H 1.347 -1.269 1.297", "H -1.338 -0.114 -0.440", "H -2.032 -2.162 -0.628"], "the products' complex": ["O -0.088 0.484 -1.589", "Si -1.615 0.575 -1.005", "O -2.522 1.524 -1.974", "O -2.144 -0.989 -0.952", "O -1.706 1.297 0.447", "B 2.264 2.008 0.506", "O 1.574 2.414 -0.584", "F 2.897 2.988 1.205", "O 1.528 -1.327 -0.501", "O 2.402 0.751 0.995", "O -0.256 0.016 2.320", "O -0.522 -2.386 0.898", "H 0.498 -0.270 -1.303", "H -2.600 1.295 -2.912", "H -3.069 -1.149 -0.707", "H 1.018 1.721 -1.014", "H 0.913 -1.905 0.015", "H 2.135 -1.908 -0.984", "H 2.084 0.011 0.416", "H -0.313 -0.902 1.972", "H 0.662 0.286 2.142", "H -1.192 0.873 1.189", "H -1.214 -2.112 0.259", "H -0.733 -3.295 1.162"]}, "run_times": ["search by a learned potential (OrbMol-v2) plus a model of solvation (24 atoms): 738 s on 32 vCPUs (AMD EPYC).", "convergence of saddles, with the descents to their ends, by B3LYP-D4 in C-PCM water, in PySCF, 5 runs (24 atoms): 434 to 809 s each on 8 vCPUs (AMD EPYC, Intel Xeon).", "relaxation of the lowest candidates by B3LYP-D4 in C-PCM water, in PySCF, 6 runs (24 atoms): 113 to 389 s each on 8 vCPUs (AMD EPYC, Intel Xeon).", "vibrations by B3LYP-D4 in C-PCM water, in PySCF, 9 runs (24 atoms): 476 to 721 s each on 16 vCPUs (AMD EPYC, Intel Xeon).", "def2-TZVPD single points in PySCF, in four functionals in SMD water, and in ωB97M-V also in C-PCM and a vacuum, 16 runs (3 to 24 atoms): 18 to 990 s each on 4 vCPUs (AMD EPYC, Intel Xeon).", "search by a learned potential (OrbMol-v2) plus a model of solvation, 3 runs (12 atoms): 67 to 287 s each on 16 vCPUs (AMD EPYC).", "relaxation of the lowest candidates by B3LYP-D4 in C-PCM water, in PySCF, 5 runs (3 to 12 atoms): 17 to 188 s each on 4 vCPUs (AMD EPYC).", "vibrations by B3LYP-D4 in C-PCM water, in PySCF, 5 runs (3 to 12 atoms): 7 to 260 s each on 4 vCPUs (AMD EPYC, Intel Xeon).", "search by a learned potential (OrbMol-v2) plus a model of solvation, 3 runs (3 to 9 atoms): 10 to 208 s each on 4 vCPUs (AMD EPYC)."]}